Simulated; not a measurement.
{"formula": "Sr2RuO5", "space_group": "Pnma", "property": "orbital make-up of the electronic states", "method": {"name": "r²SCAN, with Löwdin's projections of the states", "program": "our DFT code", "known_error": "In our tests on 61 crystals, our DFT code and VASP agreed within 0.05 eV on a centre and 1 point on a share nine times in ten, but another choice of orbitals often changes a share by 10 to 60% of itself, and typically moves a centre by 0.1 eV, or by 0.3 for an early metal's d and 0.7 for a metal's p."}, "notes": ["Our DFT code projects the states on free atoms' orbitals, made orthogonal by Löwdin's method, and our own script averages over energy, so counts and shares are approximate.", "A shell's centre is the mean energy of the middle 80% of its filled states, over all its element's atoms, and its marks are the means around their 10% and 90% points. Its count includes its share of the bonds, so a formally empty shell has one too.", "What a shell has below the lowest energy that is counted, as in the 2s bands of N, O and F, is left out, so its count can be short.", "Energies are from the valence-band top, and states are counted down to −12 eV. A shell may have gaps between its marks, so its centre is a mean and needn't be a level. Weight in a distant band can pull a mark far out, and the centre too.", "The shares of the highest filled and the lowest empty state are means over any states that are degenerate with them. Those within 0.3 eV can differ, since a flatter band nearby can outweigh that state.", "The rest of the states lies in shells that aren't named, such as most elements' outer s, or in no orbital, as between the atoms. Most metals' empty p shells aren't projected on, so their neighbours' counts and shares take in part of that weight.", "The empty d shell of Sr is projected on for the shares, and not for the counts.", "The d shell of Sr is wide enough to take in part of the neighbours' states, so its weight in the filled states can be too high.", "The remaining notes are on the crystal's structure and ground state.", "r²SCAN can choose the wrong magnetic order, or give one to a crystal that really has none."], "caution": "The crystal's structure or ground state is in some doubt; see the notes after the results.", "values": {"filled_shells": {"Ru 4d": {"electrons_per_atom": 5.4, "centre_eV": -5.12, "lower_mark_eV": -6.4, "upper_mark_eV": -0.7}, "O 2p": {"electrons_per_atom": 5.0, "centre_eV": -2.93, "lower_mark_eV": -5.8, "upper_mark_eV": -1.0}}, "shares_within_0.3_eV_of_the_valence_band_top_percent": {"O 2p": 53, "Ru 4d": 40, "Sr 4d": 4, "the rest": 3}, "shares_within_0.3_eV_of_the_conduction_band_bottom_percent": {"O 2p": 51, "Ru 4d": 41, "Sr 4d": 4, "the rest": 3}, "shares_of_the_highest_filled_state_percent": {"O 2p": 54, "Ru 4d": 39, "Sr 4d": 4, "the rest": 2}, "shares_of_the_lowest_empty_state_percent": {"O 2p": 49, "Ru 4d": 43, "Sr 4d": 6, "the rest": 2}}, "structure": {"cell": {"a": 7.058, "b": 5.542, "c": 10.857}, "sites": [["Sr", "4c", 0.0351, 0.25, 0.2062], ["Sr", "4c", 0.3136, 0.25, 0.9167], ["Ru", "4c", 0.3091, 0.25, 0.5638], ["O", "4a", 0, 0, 0], ["O", "4c", 0.2266, 0.25, 0.3971], ["O", "4c", 0.4657, 0.25, 0.6987], ["O", "8d", 0.1504, 0.0056, 0.6144]], "relaxed_in": "r²SCAN", "starting_structure": "a calculated one from the Alexandria database"}, "ground_state": {"method": "r²SCAN", "program": "our DFT code", "energy_above_hull_meV_per_atom": 14, "magnetic_order": "antiferromagnetic"}, "notes_on_the_results": {"notes": ["The remaining notes are on the crystal's structure and ground state.", "In its magnetic order, a distortion shifts atoms by up to 0.01 Å, which is averaged out in the structure that is given.", "Without a U, the gap in r²SCAN of a compound with moments on an open d shell can be several times too narrow.", "The ground state leaves out spin–orbit coupling, which is strong on Ru, and can change or remove the moments, and with them the order and any gap."]}, "run_times": {"this_property": ["Our DFT code, r²SCAN single point with density of states, 2 runs (64 atoms, 36 k-points, 200-point k-mesh for the density of states, spin-polarised): 11 to 22 min each on 16 vCPUs (AMD EPYC).", "Of these, the runs added for the analysis of the shells (methods run: r²SCAN) used 3.0 vCPU-hours.", "Of these, the runs added for the analysis of the band edges (methods run: r²SCAN) used 5.9 vCPU-hours.", "A calculation may also rest on runs that weren't added for it."]}}